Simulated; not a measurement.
{"formula": "Mg4Rh5Sn", "space_group": "P4/mmm", "property": "electric field gradients and quadrupole couplings", "method": {"name": "r²SCAN", "program": "dft", "known_error": "In our tests on 74 crystals, 83 quadrupole couplings of various elements lay typically 10% from the measured ones, and within 25% four times in five, though small ones can be far off."}, "notes": ["The gradients are for atoms at rest. Vzz is the tensor's principal value of largest size. A coupling is the size of eQVzz/h, for the isotope's tabulated quadrupole moment Q (Stone, IAEA, INDC(NDS)-0833, 2021). A site's number counts its element's sites in the structure's order.", "Spin–orbit coupling is left out, which can move the gradients at and beside Sn. In our tests it moved some heavy elements' by next to nothing, and Bi's in Bi₂Se₃ by over half."], "caution": "Some of these results are doubtful; see the notes after them.", "values": {"sites": {"Mg1": {"Vzz_1e21_V_per_m2": 0.08, "asymmetry": 0.0, "Vzz_axis": "along c", "isotope": "25Mg", "quadrupole_coupling_size_MHz": 0.399, "highest_NQR_line_MHz": 0.12}, "Mg2": {"Vzz_1e21_V_per_m2": 0.2, "asymmetry": 0.0, "Vzz_axis": "along c", "isotope": "25Mg", "quadrupole_coupling_size_MHz": 0.985, "highest_NQR_line_MHz": 0.296}, "Rh1": {"Vzz_1e21_V_per_m2": -1.49, "asymmetry": 0.0}, "Rh2": {"Vzz_1e21_V_per_m2": null}, "Rh3": {"Vzz_1e21_V_per_m2": -2.41, "asymmetry": 0.0}, "Sn": {"Vzz_1e21_V_per_m2": -5.12, "asymmetry": 0.0}}}, "structure": {"cell": {"a": 3.129, "c": 15.486}, "sites": [["Mg", "2g", 0, 0, 0.0981], ["Mg", "2g", 0, 0, 0.2925], ["Rh", "1c", 0.5, 0.5, 0], ["Rh", "2h", 0.5, 0.5, 0.1966], ["Rh", "2h", 0.5, 0.5, 0.4004], ["Sn", "1b", 0, 0, 0.5]], "relaxed_in": "r²SCAN", "starting_structure": "a calculated one from the Alexandria database"}, "ground_state": {"method": "r²SCAN", "program": "dft", "energy_above_hull_meV_per_atom": 75, "magnetic_order": "none"}, "notes_on_the_results": {"notes": ["In 10²¹ V/m², Vzz comes out as +0.06 (asymmetry 0.00) at Rh2. That isn't given as a value, since it changes much with the k-points.", "At Rh1, Rh3 and Sn, a coarser mesh of k-points may change the gradient by up to a quarter, or by 0.04 × 10²¹ V/m² where it is small."]}, "run_times": {"this_property": ["r²SCAN single point with electric field gradients (10 atoms, 2,646 k-points): 15 s on 16 vCPUs (AMD EPYC).", "r²SCAN single point with electric field gradients (10 atoms, 1,200 k-points): 25 s on 4 vCPUs (AMD EPYC).", "Together these used 5.7 vCPU-minutes."]}}